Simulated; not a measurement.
{"formula": "Pu2AsO2", "space_group": "P-3m1", "property": "relaxed structure and formation energy", "method": {"name": "r²SCAN", "program": "dft", "known_error": "On compounds of Pa to Cm in our tests, with or without rVV10, it missed over 50 measured formation enthalpies by 0.07 to 0.08 eV per atom and 147 volumes by 2.2% on average."}, "notes": ["A learned potential took the relaxation's first steps, and DFT finished it. No distortion of lower symmetry was looked for, except any that an order of spins or orbitals brings, so the crystal may be unstable against one.", "The values with spin–orbit coupling rest on a further run, with no atom moved and the spins started along c. All the others leave it out. With Pa to Cm we haven't tested the coupling's effect on the formation energy against measurement, and it can differ much between functionals and between programs.", "The hull is built from a list of measured and predicted phases of these elements, in the same method. Most of those were relaxed by a learned potential and then loosely by DFT, which in a few left the potential's cell as it was.", "In our tests the cohesive energies of Th to Cm missed by up to 1 eV per atom.", "The density takes Pu's mass number as 244.", "The states at the Fermi level are averaged over about 0.1 eV.", "Our list of phases has no other structure of this formula, so none was compared.", "A partly filled 5f shell has several states in r²SCAN, and a calculation can end in one that is up to 0.1 eV per atom above the lowest, with another gap and another ranking of the magnetic orders. In our tests, r²SCAN's volumes for metals with moments on plutonium ran from 6% too small to 10% too large.", "The moments on plutonium are the spins alone, without the orbital moment, which opposes the spin and is usually as large or larger. The real moments on plutonium, and their order, may be quite different, and in many such metals they vanish. With five 5f electrons plutonium's real moment is about 1 μB at most, and with six it is zero, so a larger spin here doesn't mean a larger real moment.", "Plutonium has no stable isotope, so this crystal is radioactive.", "DFT can miss strong correlation in the 5f bands of plutonium, so the real states at the Fermi level may be quite different.", "Without a U, r²SCAN can turn an insulating oxide or halide with moments into a metal.", "r²SCAN can give a metal moments that are too large, or that the real one lacks, and can choose the wrong order."], "caution": "Some of these results are doubtful; see the notes after them.", "values": {"formation_energy_eV_per_atom": -2.717, "energy_above_hull_meV_per_atom": 5, "cohesive_energy_eV_per_atom": 5.72, "band_gap_eV": 0.0, "states_at_fermi_level_per_eV_per_atom": 0.84, "unenhanced_sommerfeld_coefficient_mJ_per_K2_per_mol_of_atoms": 1.99, "density_g_per_cm3": 10.9, "volume_Å3_per_atom": 18.13, "magnetic_order": "antiferromagnetic", "kind_of_order_is_decided_in_this_method": true, "net_moment_μB_per_formula_unit": 0.0, "formation_energy_with_spin_orbit_eV_per_atom": -2.715, "band_gap_with_spin_orbit_eV": 0.0, "states_at_fermi_level_with_spin_orbit_per_eV_per_atom": 1.17, "dimensions_of_bonding": 3, "is_polar": false, "nearest_neighbours_Å": {"Pu–O": 2.34, "Pu–As": 2.96}, "neighbours": {"Pu": "4 O (1 at 2.34 and 3 at 2.35 Å) and 3 As at 2.96 Å", "As": "6 Pu at 2.96 Å", "O": "4 Pu (1 at 2.34 and 3 at 2.35 Å)"}, "shortest_distances_of_other_pairs_Å": {"Pu–Pu": 3.77}, "lowest_mixture_of_other_formulas": [{"formula": "Pu13O24", "space_group": "P1", "share_of_atoms": 0.569, "formation_energy_eV_per_atom": -3.567, "structure_is_by_analogy": true}, {"formula": "PuAs", "space_group": "Fm-3m", "share_of_atoms": 0.339, "formation_energy_eV_per_atom": -1.414, "structure_is_from": "the Materials Project"}, {"formula": "PuAsO", "space_group": "I4/mmm", "share_of_atoms": 0.092, "formation_energy_eV_per_atom": -2.307, "structure_is_from": "Alexandria"}], "energy_above_that_mixture_meV_per_atom": 5}, "structure": {"cell": {"a": 3.902, "c": 6.874}, "sites": [["Pu", "2d", "1/3", "2/3", 0.2803], ["As", "1a", 0, 0, 0], ["O", "2d", "1/3", "2/3", 0.6206]], "relaxed_in": "r²SCAN", "before_relaxation": {"source": "a guess, made by putting other elements into another crystal's structure, and relaxing or resizing it with learned potentials", "space_group": "P-3m1", "cell": {"a": 3.893, "c": 6.848}, "sites": [["Pu", "2d", "1/3", "2/3", 0.2777], ["As", "1a", 0, 0, 0], ["O", "2d", "1/3", "2/3", 0.6206]]}}, "notes_on_the_results": {"notes": ["Through its 3 As and 4 O, Pu shares edges with 12 Pu, and corners with 3 Pu.", "The formation energy is relative to distorted δ-Pu (not its usual form, antiferromagnetic in r²SCAN, unlike the real metal), black As (not its usual form) and O₂ molecules.", "The relaxed crystal is itself among the listed phases, one built by analogy with a form of U₂AsN₂.", "In its magnetic order, a distortion strains the crystal by up to 0.7% and shifts atoms by up to 0.03 Å, which is averaged out in the structure that is given. Before that averaging, half of Pu has 4 O (1 at 2.33, 2 at 2.34 and 1 at 2.36 Å) and half has 4 O (2 at 2.34, 1 at 2.35 and 1 at 2.39 Å).", "Spin–orbit coupling's change in the states at the Fermi level is so large that it may come from a sharp peak in the density of states, and is then unreliable."]}, "run_times": {"relaxation_and_ground_state": ["The learned potential PET-OMat, first guess at the structure, which DFT may not use (5 atoms): 10 s on 4 vCPUs (AMD EPYC).", "r²SCAN single point, 16 runs (spin-polarised): from 19 s (5 atoms, 196 k-points, light settings) to 2.6 min (5 atoms, 1,536 k-points) on 4 vCPUs (Intel Xeon), summing to 15 min.", "r²SCAN single point, 7 runs (spin-polarised): from 39 s (10 atoms, 768 k-points) to 6.2 min (20 atoms, 144 k-points, light settings) on 16 vCPUs, summing to 15 min.", "r²SCAN single point (20 atoms, 384 k-points, spin-polarised): 33 min on 32 vCPUs (Intel Xeon).", "r²SCAN relaxation, 3 runs (spin-polarised): from 39 s (10 atoms, 225 k-points, 6 steps) to 2.6 min (10 atoms, 240 k-points, 7 steps) on 16 vCPUs (Intel Xeon), summing to 4.1 min.", "r²SCAN relaxation (20 atoms, 120 k-points, spin-polarised, 8 steps): 22 min on 32 vCPUs (Intel Xeon).", "r²SCAN relaxation, with its SCF unconverged (20 atoms, 120 k-points, spin-polarised): 4.2 min on 16 vCPUs (Intel Xeon).", "r²SCAN single point, with its SCF unconverged (20 atoms, 384 k-points, spin-polarised): 7.0 min on 16 vCPUs (Intel Xeon).", "r²SCAN single point with band energies, with its SCF unconverged, 2 runs (20 atoms, 384 k-points, bands at 232 k-points, spin-polarised): 6.9 to 15 min each on 16 vCPUs (Intel Xeon).", "r²SCAN single point with band energies (20 atoms, 384 k-points, bands at 232 k-points, spin-polarised): 31 min on 32 vCPUs (Intel Xeon).", "r²SCAN single point with density of states (20 atoms, 54 k-points, 432-point k-mesh for the density of states, spin-polarised): 3.2 min on 16 vCPUs (AMD EPYC).", "r²SCAN+SOC single point with density of states (20 atoms, 54 k-points, 432-point k-mesh for the density of states): 34 min on 16 vCPUs (Intel Xeon).", "Together these used 71 vCPU-hours."]}}